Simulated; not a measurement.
{"property": "how strain changes a hop's barrier", "host": "zinc-blende GaP", "formula": "GaP", "defect": "an interstitial Mo", "symbol": "Mo_i", "method": "Plane-wave PAW DFT, in a supercell of 256 sites with one k-point away from Γ, Gaussian smearing of 0.01 eV and no symmetry, at 0 K and without vibrations, dispersion or spin–orbit coupling. The starts are the lowest form and the highest saddle of the lowest path for long-range travel that a search with elastic bands had found in r²SCAN, without strain and with an older build. r²SCAN relaxed the atoms to 0.005 eV/Å without strain, and to 0.01 at each strain of the series. The saddle, to twice those forces, came from a minimum-mode search that tested its curvature and order once but not its ends, and was mostly followed by relaxations across that mode and our own Newton steps along it. HSE06 and PBEsol each moved the atoms again, without strain. Each method has its own lattice and elastic constants, and its cutoff's middle is 450 eV in r²SCAN, 390 eV in HSE06 and 390 eV in PBEsol. Each relaxed cell was searched for lower electronic states, with an open shell's net spin held. A strained one starts from the unstrained structure and magnetic order, so another form may come lower under strain. Dipoles come from the stress less the perfect supercell's, averaged over the defect's own symmetry.", "known_error": "This kind missed its check against measurements. The main methods missed five measured migration volumes, all small, by 93% of their mean size on average. Only one was in a host with a gap, germanium, where r²SCAN has the right sign but over twice the size. No saddle's anisotropy was checked. A migration volume can depend on the supercell's size, mostly in oxides and Ge. In r²SCAN a larger supercell changed 13 of 77 migration volumes by over 10% and 0.5 Å³, with a median of 19% among those. Ten of them were among the 32 in oxides, and two among the five in Ge.", "definitions": "Strain and stress are positive in tension. The conventional cell's a lies along x and its b in the plane of x and y, and tensors are listed as xx, yy, zz, yz, xz and xy. The elastic dipole is minus the formation energy's slope in the strain, with the atoms' chemical potentials fixed. The relaxation volume is that energy's slope in the pressure, where 1 Å³ is 6.24 meV/GPa. It's the crystal's change of volume at a fixed number of sites. An atom's listed neighbours are only its nearest, and may leave out bonds that are over about a tenth longer. The barrier is the saddle's energy over the lowest form's, which needn't lie beside it, and leaves out the defect's formation. The migration dipole is the saddle's less the mean over the lowest form's orientations, and a positive migration volume means that pressure raises the barrier. Under biaxial strain the crystal is a film on the named plane with a free face, and under uniaxial stress a bar along the named direction with free sides, both by linear elasticity. Slopes are for the printed orientation under each equivalent plane or direction. The series takes at each sign the one that lowers the energy most, as if the defect could turn, and does so for the form and the saddle separately, so it gives the easiest copy of this hop, which needn't be enough for long-range travel. The barrier's slopes hold only while a strain splits the lowest form's orientations by less than kT.", "notes": ["By the search, a change of spin on the way could lower the barrier.", "This charge needn't be the stable one at a given Fermi level.", "In r²SCAN the search for lower electronic states lowered the saddle by 0.13 eV, and the values are for that lower state."], "host_crystal": {"space_group": "F-43m", "a_b_c_Å": {"r²SCAN": [5.452, 5.452, 5.452], "HSE06": [5.465, 5.465, 5.465], "PBEsol": [5.438, 5.438, 5.438]}, "volume_per_atom_Å3": {"r²SCAN": 20.26, "HSE06": 20.4, "PBEsol": 20.1}, "bulk_modulus_GPa": {"r²SCAN": 88, "HSE06": 88, "PBEsol": 85}, "elastic_constants_in_r²SCAN_GPa": {"C11": 142, "C12": 61, "C44": 73}, "band_gap_eV": {"r²SCAN": 1.85, "HSE06": 2.27, "PBEsol": 1.46}, "gap_under_pressure_meV_per_GPa": {"r²SCAN": -19.1, "HSE06": -20.1, "PBEsol": -21.1}}, "lowest_form": {"charge": 0, "net_spin_μB": 0, "structure_in_r²SCAN": {"point_group_within_0.04_Å": "-43m", "in_words": "One Mo lies between the sites, with 4 Ga at 2.52 Å and 6 P at 2.73 Å.", "nearest_atoms_Å": ["Mo 0.00 0.00 0.00", "Ga -1.46 1.46 1.46", "Ga 1.46 -1.46 1.46", "Ga -1.46 -1.46 -1.46", "Ga 1.46 1.46 -1.46", "P 0.00 0.00 -2.73", "P 0.00 -2.73 0.00", "P 2.73 0.00 0.00", "P -2.73 0.00 0.00", "P 0.00 2.73 0.00", "P 0.00 0.00 2.73"]}, "Bader_charges_and_volumes_in_r²SCAN": "Mo +0.46 e and 16.6 Å³; the perfect host's Ga +0.92 e and 14.7 Å³; the perfect host's P -0.92 e and 25.8 Å³", "elastic_dipole_eV": {"r²SCAN": [3.9, 3.9, 3.9, 0.0, 0.0, 0.0], "HSE06": [3.3, 3.3, 3.3, 0.0, 0.0, 0.0], "PBEsol": [2.5, 2.5, 2.5, 0.0, 0.0, 0.0]}, "relaxation_volume_Å3": {"r²SCAN": 7.0, "HSE06": 6.0, "PBEsol": 4.8}}, "saddle": {"charge": 0, "net_spin_μB": 4, "structure_in_r²SCAN": {"point_group_within_0.04_Å": "m", "in_words": "One Mo lies between the sites, with 1 Ga at 2.40 Å, 2 P at 2.42 Å, 1 P at 2.61 Å and 2 Ga at 2.65 Å. The host's other largest moves are Ga by 0.42 Å, P by 0.33 Å and P by 0.33 Å. The largest moments, in μB, are 2.60 on Mo, 0.16 on P, 0.14 on P and 0.14 on P.", "nearest_atoms_Å": ["Mo 0.00 0.00 0.00", "Ga 0.81 2.11 -0.81", "P 2.21 0.26 0.94", "P -0.94 0.26 -2.21", "P -0.73 -2.40 0.73", "Ga -2.29 -1.09 -0.74", "Ga 0.74 -1.09 2.29"]}, "Bader_charges_and_volumes_in_r²SCAN": "Mo +0.59 e and 17.2 Å³", "elastic_dipole_eV": {"r²SCAN": [12.1, 15.3, 12.1, -2.3, 3.4, 2.3], "HSE06": [11.9, 14.8, 11.9, -2.3, 3.4, 2.3], "PBEsol": [10.5, 13.7, 10.5, -2.4, 2.6, 2.4]}, "relaxation_volume_Å3": {"r²SCAN": 24.1, "HSE06": 23.5, "PBEsol": 21.9}}, "hop": {"largest_moves_between_its_ends": "Mo by (1.1, -1.1, -1.1) Å", "barrier_eV": {"r²SCAN": 1.7, "HSE06": 1.66, "PBEsol": 2.13}, "migration_dipole_eV": {"r²SCAN": [8.3, 11.5, 8.3, -2.3, 3.4, 2.3], "HSE06": [8.6, 11.6, 8.6, -2.3, 3.4, 2.3], "PBEsol": [8.0, 11.2, 8.0, -2.4, 2.6, 2.4]}, "migration_volume_Å3": {"r²SCAN": 17.1, "HSE06": 17.5, "PBEsol": 17.1}, "slopes_of_the_barrier": {"meV_per_%_of_biaxial_strain": {"(0 0 1), (1 0 0)": {"r²SCAN": -127, "HSE06": -128, "PBEsol": -121}, "(0 1 0)": {"r²SCAN": -68, "HSE06": -73, "PBEsol": -60}}, "meV_per_%_of_strain_under_uniaxial_stress": {"[1 1 0], [0 1 -1]": {"r²SCAN": -86, "HSE06": -86, "PBEsol": -83}, "[1 -1 0], [0 1 1]": {"r²SCAN": -39, "HSE06": -39, "PBEsol": -35}, "[1 0 -1]": {"r²SCAN": 1, "HSE06": -1, "PBEsol": -3}, "[1 0 1]": {"r²SCAN": -68, "HSE06": -70, "PBEsol": -56}}}, "classical_rates_with_an_assumed_prefactor_of_1e13_per_s": {"at_400_°C": {"log10_of_hops_per_s": {"r²SCAN": 0.3, "HSE06": 0.6, "PBEsol": -2.9}, "factor_at_1_GPa_of_pressure": {"r²SCAN": 0.16, "HSE06": 0.15, "PBEsol": 0.16}, "range_of_the_methods_in_decades": 3.5}}}, "agreement_of_the_methods": "Each of the defect's volumes and slopes has 3 methods. Of the 8 that aren't close to zero, they agree on every sign, and their range is a median 10% of the largest size.", "series_in_r²SCAN": {"hydrostatic_pressure": {"volume_change_%": [-1.5, 0.0, 1.5], "pressure_GPa": [1.36, 0.0, -1.27], "lowest_form": {"change_in_formation_energy_meV": [60, 0, -56], "mean_distance_from_Mo_to_its_4_nearest_Ga_Å": [2.517, 2.523, 2.53]}, "saddle": {"change_in_formation_energy_meV": [201, 0, -195], "mean_distance_from_Mo_to_its_3_nearest_Ga_Å": [2.554, 2.563, 2.573]}, "barrier_eV": [1.841, 1.7, 1.561]}, "biaxial_strain_on_(0 0 1)_unless_another_is_named": {"strain_%": [-2.0, -1.0, 0.0, 1.0, 2.0], "stress_GPa": [-3.24, -1.57, 0.0, 1.46, 2.83], "volume_change_per_unit_strain": 1.15, "lowest_form": {"change_in_formation_energy_meV": [101, 47, 0, -41, -77], "mean_distance_from_Mo_to_its_4_nearest_Ga_Å": [2.514, 2.519, 2.523, 2.528, 2.533]}, "saddle": {"plane": ["(0 1 0)", "(0 1 0)", null, "(0 0 1)", "(0 0 1)"], "change_in_formation_energy_meV": [217, 110, 0, -175, -355], "mean_distance_from_Mo_to_its_3_nearest_Ga_Å": [2.548, 2.556, 2.563, 2.571, 2.579]}, "barrier_eV": [1.816, 1.763, 1.7, 1.567, 1.423]}, "uniaxial_stress_along_[1 1 0]_unless_another_is_named": {"strain_%": [-1.0, 0.0, 1.0], "stress_GPa": [-1.52, 0.0, 1.45], "volume_change_per_unit_strain": 0.56, "lowest_form": {"change_in_formation_energy_meV": [20, 0, -23], "mean_distance_from_Mo_to_its_4_nearest_Ga_Å": [2.521, 2.523, 2.526]}, "saddle": {"direction": ["[1 0 -1]", null, "[1 1 0]"], "change_in_formation_energy_meV": [17, 0, -114], "mean_distance_from_Mo_to_its_3_nearest_Ga_Å": [2.563, 2.563, 2.572]}, "barrier_eV": [1.697, 1.7, 1.61]}}, "run_times": ["r²SCAN relaxation and search for lower states of the perfect supercell, in the DFT code (256 atoms): 176 s on 32 vCPUs (AMD EPYC).", "r²SCAN relaxation and search for lower states, in the DFT code (257 atoms): 539 s on 32 vCPUs (AMD EPYC 9755).", "r²SCAN relaxations and searches for lower states under strain of the perfect supercell, in the DFT code, 5 runs (256 atoms): 316 to 649 s each on 32 vCPUs (AMD EPYC).", "r²SCAN relaxations and searches for lower states under strain, in the DFT code (257 atoms): 4,463 s on 32 vCPUs (Intel Xeon 6975P-C).", "r²SCAN saddle search and search for lower states, in the DFT code (257 atoms): 6,057 s on 32 vCPUs (AMD EPYC 9755).", "r²SCAN saddle searches and searches for lower states under strain, in the DFT code (257 atoms): 6,104 s on 32 vCPUs (Intel Xeon 6975P-C).", "HSE06 relaxation and search for lower states of the perfect supercell, in the DFT code (256 atoms): 56 s on one H200.", "HSE06 relaxation and search for lower states, in the DFT code (257 atoms): 95 s on one H100.", "HSE06 saddle search and search for lower states, in the DFT code (257 atoms): 113 s on one H100.", "PBEsol relaxation and search for lower states of the perfect supercell, in the DFT code (256 atoms): 196 s on 16 vCPUs (AMD EPYC).", "PBEsol relaxation and search for lower states, in the DFT code (257 atoms): 383 s on 16 vCPUs (Intel Xeon 6975P-C).", "PBEsol saddle search and search for lower states, in the DFT code (257 atoms): 3,423 s on 16 vCPUs (Intel Xeon 6975P-C)."]}